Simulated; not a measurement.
{"formula": "NaIrCl6", "space_group": "C2/c", "property": "refractive index and optical absorption", "method": {"name": "r²SCAN+rVV10 by independent particles, moved to HSE06's gap, without excitons, local fields, phonons or spin–orbit coupling", "program": "dft", "known_error": "Our tests don't cover a spectrum that fails its checks."}, "notes": ["The remaining notes are on the crystal's structure and ground state.", "The ground state's band edges weren't searched for again with spin–orbit coupling, so its gap with that may be too wide. The ground state's two gaps alone don't show whether spin–orbit coupling has inverted the bands.", "Without a U, the gap in r²SCAN+rVV10 of a compound with moments on an open d shell can be several times too narrow.", "The magnetic orders were compared without spin–orbit coupling, which is strong on Ir, and can change which is lowest.", "r²SCAN+rVV10 can choose the wrong magnetic order, or give one to a crystal that really has none."], "caution": "Some of these results are doubtful; see the notes after them.", "values": {"refractive_index_at_589_nm": null, "onset_of_direct_absorption_at_1_per_μm_eV": null}, "structure": {"cell": {"a": 9.077, "b": 7.732, "c": 10.762, "beta": 80.2}, "sites": [["Na", "4e", 0, 0.01, 0.25], ["Ir", "4c", 0.25, 0.25, 0], ["Cl", "8f", 0.0177, 0.3329, 0.0946], ["Cl", "8f", 0.1811, 0.2808, 0.8027], ["Cl", "8f", 0.1772, 0.0367, 0.5093]], "relaxed_in": "r²SCAN+rVV10", "starting_structure": "a calculated one from the Alexandria database"}, "ground_state": {"method": "r²SCAN+rVV10", "program": "dft", "energy_above_hull_meV_per_atom": 21, "magnetic_order": "antiferromagnetic"}, "notes_on_the_results": {"notes": ["The unshifted direct gap is under 0.15 eV. The dipoles grow as one over that gap, and a shift doesn't shrink them, so the absorption near the edge can be far too high. So none of the figures in these notes is given as a value.", "Optical spectrum by independent particles, in the DFT code with r²SCAN+rVV10, without excitons, local fields, phonons or spin–orbit coupling. Every transition is moved up by 0.92 eV, which makes the least direct gap 1.04 eV, as in HSE06. That is also its band gap.", "The transition across r²SCAN+rVV10's least direct gap is forbidden or nearly so: its Kane energy 2|p|²/m is under 0.01 eV. No transition at that point up to 3.0 eV higher has a mean Kane energy of 1 eV.", "Averaged over polarisations, absorption reaches 1 per μm (10⁴ cm⁻¹) at 1.06 eV, which is 0.02 eV above the band gap of 1.04 eV, and 10 per μm at 1.40 eV. At 589 nm (2.10 eV) it is 32 per μm.", "The polarisations' onsets lie close together: their spread, from where one reaches 1 per μm to where all do, is 0.04 eV.", "Up to 8 eV, the mean ε₂, smoothed by 0.1 eV, has peaks of 14 at 1.7 eV, 3.7 at 5.4 eV and 6.1 at 7.1 eV.", "With the ions held, the mean permittivity is 8.16 in the static limit, for a long-wave index of 2.86 and a birefringence of 0.563. At 589 nm the mean refractive index is 2.06 (1.86 perpendicular to the bc plane, 1.68 along b and 2.66 along c), with a birefringence of 0.979. That photon's energy lies above the direct gap, so the index there is the real part of a complex one, and can change fast with the wavelength. The mean index doesn't rise from 656 nm to 486, where it is 1.72 and 1.38, so it has no Abbe number.", "Sunlight (AM1.5G) offers 46.2 mA/cm² above the band gap of 1.04 eV, of which a film 500 nm thick on a mirror, with no reflection at its front, absorbs 45.4. With only the radiative loss of a perfect absorber with that gap, the film's efficiency would be 31.2%.", "The shift exceeds the gap that it corrects, so the strength of the absorption near the edge is uncertain. In a magnet one shift for all transitions is crude, and those within an ion's own shell, which colour many such crystals, are missing. If p, d or f levels of Ir form a band edge, spin–orbit coupling mixes them, which can brighten a weak or forbidden transition, though not one that parity forbids.", "The remaining notes are on the crystal's structure and ground state.", "The crystal's relaxation moved far from the starting structure.", "By the formula's charges, its Ir has four 5d electrons, and in an octahedron spin–orbit coupling usually leaves such an ion with no moment (J = 0). So the real crystal may well have no moments on Ir, and no order of them. In our tests K₂OsBr₆ and Ba₂YIrO₆ kept their moments even with the coupling, though both are really non-magnetic (Warzanowski et al., doi:10.1103/PhysRevB.108.125120, 2023; and Hammerath et al., arXiv:1707.06027, 2017)."]}, "run_times": {"this_property": ["HSE06 single point with band energies (32 atoms, 12 k-points, bands at 7 k-points, spin-polarised): 3.4 min on 32 vCPUs (Intel Xeon).", "r²SCAN+rVV10 single point with independent-particle optics (32 atoms, 60 k-points, 30-point k-mesh for the optics, 293 bands, k·p interpolation between the k-points, spin-polarised): 3.2 min on 16 vCPUs (Intel Xeon).", "r²SCAN+rVV10 single point with independent-particle optics (32 atoms, 60 k-points, 1 k-point for the optics, 60 empty bands, spin-polarised): 3.1 min on 16 vCPUs (Intel Xeon).", "Together these used 3.5 vCPU-hours."]}}